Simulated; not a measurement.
{"guest": "Sb", "face": "tetragonal WSi₂(112)", "about": "Sb in place of W, from the face inwards. That bears on whether it gathers at the face of a growing film of WSi2, or is buried in it. The face was cut from the crystal with a = 3.23, c = 7.86 Å, with Si outermost. Its outer atoms shift off their symmetric places, in patterns that lie within 0.02 eV a cell of one another.", "method": "Plane-wave PAW DFT in VASP 6.6.1, with its usual datasets at 450 eV. rev-vdW-DF2 made the structures, from the proposals of the learned potential PET-MAD. RPBE, BEEF-vdW and r²SCAN+rVV10 are single points on those, with all lengths scaled to each one's own lattice. The face is an ideal one, in a small cell with no other defect, and energies are electronic unless they say otherwise. The slab is W20Si48, 10.4 Å thick with its lowest 20 atoms held, in a cell of 0.83 nm² by 24 Å. Its k-mesh is 3×2 shifted for structures and 4×4 shifted for energies, which are extrapolated from a Gaussian smearing of 0.2 eV, and have a dipole correction. The slab's runs have no spin, and each state was tested for a magnet from one start in rev-vdW-DF2. Against rev-vdW-DF2's, lengths are +0.5% in RPBE, +0.0% in BEEF-vdW, -0.6% in r²SCAN+rVV10. The guest is counted from SbH3 less 3/2 H2, in the gas, and the atom that it replaces from solid W, which needn't be in equilibrium with this compound.", "search": "One W atom was replaced in each of 3 of its planes. At each site, PET-MAD relaxed 32 starts up to 1.5 Å off the site, and DFT the lowest one or two that stayed within 2.4 Å of it and left the other atoms on theirs. Any structure in which whole planes of the film had slid was set aside, even if lower, since these values are for the unfaulted film. The guest may be lower between the atoms, on top of the face, or where a neighbour has filled the site, none of which is sought here, and nor is any barrier.", "known_errors": ["Our check against measurements, mostly quoted ones, had only lone atoms in pure metals, with no halogen and only two on a lattice site. It added the interstitials' zero-point energies. For the deepest H's energy against the enthalpy of solution in the bulk, in 14 cases (H), rev-vdW-DF2 was off by a mean 0.11 eV (24% of their mean size), and by 21% in the changes between them, which met our mark. The first figure is 42% in RPBE, 52% in BEEF-vdW and 23% in r²SCAN+rVV10. For the face's state against the deepest, beside the enthalpy of segregation, in 15 cases (C, S, Si and H), rev-vdW-DF2 was off by a mean 0.29 eV (23% of their mean size), and by 56% in the changes between them, which missed our mark. The first figure is 25% in RPBE, 25% in BEEF-vdW and 30% in r²SCAN+rVV10. Those on a lattice site were off by 0.70 eV (50%) and 0.75 eV (79%), against measurements that we had marked beforehand as weak.", "In random samples, the differences between a case's states and tops moved by a mean 0.01 eV (1% of their mean size) and at most 0.10 eV, in 174 cases, with two more k-points each way in rev-vdW-DF2. Lone atoms' formation energies then moved by a mean 0.01 eV (1% of their mean size) and at most 0.14 eV, in 171 cases. The Bader charges' grid wasn't tested.", "Our DFT code, a second code with its own datasets, differed on the energies between states and tops by a mean 0.02 eV (1% of their mean size) and at most 0.14 eV, in 122 cases, and in r²SCAN+rVV10 by a mean 0.02 eV (1% of their mean size) and at most 0.15 eV, in 122 cases. It didn't repeat the formation energies.", "On lattice sites, a larger slab moved those differences in rev-vdW-DF2 by a mean 0.11 eV (13% of their mean size) and at most 0.53 eV, in 18 cases, and the formation energies by a mean 0.09 eV (5% of their mean size) and at most 0.59 eV, in 20 cases.", "Between the atoms, a larger slab moved those differences in rev-vdW-DF2 by a mean 0.08 eV (4% of their mean size) and at most 0.37 eV, in 9 cases, and the formation energies by a mean 0.05 eV (4% of their mean size) and at most 0.20 eV, in 9 cases.", "With three times the starts, on the same potential, 1 of 119 states and 1 of 15 tops were new or over 0.05 eV lower."], "sites": [{"site_under_the_outermost_atoms_Å": 1.2, "outcome": "No minimum was found with the guest on that site. DFT's starts ended 2 with one of the film's atoms moved by over 1.5 Å and 1 with the guest over 2.4 Å from the site."}, {"site_under_the_outermost_atoms_Å": 3.1, "the_guest_lies": "in the site", "formation_energy_eV": {"rev-vdW-DF2": 2.54, "RPBE": 3.13, "BEEF-vdW": 2.92, "r²SCAN+rVV10": 3.3, "range": "0.76 eV, 26% of their mean size", "signs": "agree"}, "energy_over_that_at_5.1_Å_eV": {"rev-vdW-DF2": -1.03, "RPBE": -0.98, "BEEF-vdW": -1.0, "r²SCAN+rVV10": -1.05, "range": "0.07 eV, 7% of their mean size", "signs": "agree"}, "in_rev-vdW-DF2": {"move_off_the_site_Å": 0.48, "height_over_the_clean_face's_outermost_atoms_Å": -2.68, "nearest_neighbours_Å": {"Si": [2.73, 2.81, 2.81, 2.82, 2.83, 2.87, 2.88, 3.03, 3.1, 3.2], "W": [2.9, 2.91]}, "bader_charge_e": 0.18, "largest_move_of_a_film_atom_Å": 1.11, "it_and_its_neighbours_Å": "Sb 0.00 0.00 -2.68; Si 0.00 2.32 -1.24; Si 2.38 1.01 -3.79; Si -2.38 1.01 -3.79; Si 0.00 -2.56 -1.50; Si 0.00 2.22 -4.44; Si -2.53 -1.35 -2.51; Si 2.53 -1.35 -2.51; W -2.30 0.99 -1.20; W 2.30 0.99 -1.20; Si 0.00 -2.42 -4.50; Si 0.00 -0.19 -5.78; Si 0.00 0.31 0.50"}}, {"site_under_the_outermost_atoms_Å": 5.1, "the_guest_lies": "in the site", "formation_energy_eV": {"rev-vdW-DF2": 3.58, "RPBE": 4.11, "BEEF-vdW": 3.91, "r²SCAN+rVV10": 4.35, "range": "0.77 eV, 19% of their mean size", "signs": "agree"}, "in_rev-vdW-DF2": {"move_off_the_site_Å": 0.24, "height_over_the_clean_face's_outermost_atoms_Å": -4.89, "nearest_neighbours_Å": {"Si": [2.72, 2.75, 2.76, 2.77, 2.78, 2.79, 2.8, 2.82, 2.84, 2.91], "W": [3.05, 3.06]}, "bader_charge_e": 0.14, "largest_move_of_a_film_atom_Å": 0.39, "it_and_its_neighbours_Å": "Sb 0.00 0.00 -4.89; Si 0.01 2.36 -3.54; Si 0.01 -0.04 -2.13; Si 0.01 -2.44 -3.61; Si -2.42 -1.23 -4.34; Si 2.43 -1.22 -4.34; Si -2.42 1.09 -5.76; Si 2.43 1.09 -5.76; Si 0.01 2.31 -6.50; Si 0.01 -0.07 -7.73; Si 0.01 -2.40 -6.53; W -2.25 1.05 -3.11; W 2.26 1.05 -3.11"}}], "doubts": ["Some of these results are doubtful; see the notes after them."], "notes_on_the_results": {"doubts": ["The state at 3.1 Å isn't the lowest that was found. A structure with one of the film's atoms moved by over 1.5 Å lies 1.09 eV lower, in rev-vdW-DF2 on the structures' mesh, and such structures weren't sought for themselves."]}, "run_times": ["rev-vdW-DF2 single points on a crystal at several volumes in VASP, 2 runs (1 to 3 atoms): 327 to 403 s each on 16 vCPUs (AMD EPYC, Intel Xeon).", "RPBE single points on a crystal at several volumes in VASP, 2 runs (1 to 3 atoms): 21 to 76 s each on 16 vCPUs (AMD EPYC, Intel Xeon).", "BEEF-vdW single points on a crystal at several volumes in VASP, 2 runs (1 to 3 atoms): 228 to 552 s each on 16 vCPUs (AMD EPYC, Intel Xeon).", "r²SCAN+rVV10 single points on a crystal at several volumes in VASP, 2 runs (1 to 3 atoms): 94 to 250 s each on 16 vCPUs (AMD EPYC).", "a search with the learned potential PET-MAD, 4 runs (68 atoms): 60 to 108 s each on 16 vCPUs (AMD EPYC, Intel Xeon).", "rev-vdW-DF2 relaxation of a slab in VASP, with the learned potential PET-MAD choosing the steps, 9 runs (68 atoms): 521 to 2,358 s each on 16 vCPUs (AMD EPYC, Intel Xeon).", "rev-vdW-DF2 single point on a slab in VASP, with Bader's charges by critic2, 3 runs (68 atoms): 517 to 570 s each on 16 vCPUs (AMD EPYC, Intel Xeon).", "RPBE, BEEF-vdW and r²SCAN+rVV10 single points on a slab in VASP, 3 runs (68 atoms): 2,986 to 3,254 s each on 16 vCPUs (AMD EPYC).", "rev-vdW-DF2 test for spin in VASP, 3 runs (68 atoms): 717 to 1,038 s each on 16 vCPUs (AMD EPYC).", "rev-vdW-DF2 relaxation of a molecule, and its single points in four functionals, in VASP, 2 runs (2 to 4 atoms): 132 to 213 s each on 16 vCPUs (AMD EPYC)."]}